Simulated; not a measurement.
{"formula": "Ba2CaIr", "space_group": "Immm", "property": "Bader charges", "method": {"name": "r²SCAN+rVV10, with Bader's analysis of the density", "program": "our DFT code", "known_error": "In our tests on over 100 crystals, our DFT code's and VASP's mean charges of an element differed by 0.01 e in the median, and by about 0.3 e at most, in perchlorates, where our DFT code's match a calculation with all the electrons."}, "notes": ["A Bader charge is not an oxidation state: in a salt it's usually smaller, and in an alloy it also counts how the atoms share the space.", "Our own script averages the atoms' charges, and gives any maximum of the density on a bond between two like atoms of a non-metal or metalloid to those atoms.", "Electrons between the atoms, as in an electride, count as an atom's unless the density has a maximum there.", "The values leave out spin–orbit coupling."], "values": {"mean_charges_e": {"Ba": 0.88, "Ca": 0.66, "Ir": -2.42}, "mean_basin_volumes_Å3": {"Ba": 40.5, "Ca": 36.7, "Ir": 51.2}}, "structure": {"cell": {"a": 4.52, "b": 5.678, "c": 13.158}, "sites": [["Ba", "4i", 0, 0, 0.3503], ["Ca", "2a", 0, 0, 0], ["Ir", "2d", 0.5, 0, 0.5]], "relaxed_in": "r²SCAN+rVV10", "starting_structure": "a calculated one from the Alexandria database"}, "ground_state": {"method": "r²SCAN+rVV10", "program": "our DFT code", "energy_above_hull_meV_per_atom": 48, "magnetic_order": "none"}, "run_times": {"this_property": ["Our DFT code, r²SCAN+rVV10 single point with Bader charges (4 atoms, 1,296 k-points): 12 s on 16 vCPUs (AMD EPYC)."]}}